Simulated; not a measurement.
{"series": "Ions by the loss of dmp from MCl3(dmp), in the gas", "what_changes": "the central atom, M", "about": "These values are gathered from the members' own records, and the series may have further members that aren't given here. A pair of members is compared in the methods that have both. The methods disagree on it if two put it in opposite orders, each by more than any stated margin, and it's otherwise too close to tell if one is within that margin. Signs are counted likewise. A percentage is null where the mean size is within the margin. Agreement between methods doesn't show that they're right.", "quantities": [{"quantity": "the threshold at 0 K of dissociative attachment, with the electron on what is lost, in eV", "methods_and_checks": ["A threshold is the least energy that an electron has to bring for the parts at rest, with no barrier or resonance calculated, and a negative one means that the step gives out energy. Single points in PySCF, in a triple-zeta basis with diffuse functions (quadruple zeta for CCSD(T)), on ωB97X-D3(BJ) structures, with a shared spin–orbit shift and, unless the value is vertical, zero-point energy. A member may never have been made. Each ion has the lowest form that any start reached. Other isomers weren't searched for, and may lie lower. Thresholds of attachment aren't checked against measurements."], "members": [{"member": "e⁻ + TiCl3(dmp) → TiCl3 + dmp⁻", "ωB97M-V": 2.61, "PBE0-D3(BJ)": 2.79, "r²SCAN-D4": 2.9, "B2GP-PLYP-D3(BJ)": 3.06}, {"member": "e⁻ + ZrCl3(dmp) → ZrCl3 + dmp⁻", "ωB97M-V": 3.74, "PBE0-D3(BJ)": 3.76, "r²SCAN-D4": 3.64, "B2GP-PLYP-D3(BJ)": 3.96}, {"member": "e⁻ + HfCl3(dmp) → HfCl3 + dmp⁻", "ωB97M-V": 4.18, "PBE0-D3(BJ)": 4.14, "r²SCAN-D4": 4.0, "B2GP-PLYP-D3(BJ)": 4.34}, {"member": "e⁻ + SiCl3(dmp) → SiCl3 + dmp⁻", "ωB97M-V": 4.0, "PBE0-D3(BJ)": 3.89, "r²SCAN-D4": 3.7, "B2GP-PLYP-D3(BJ)": 3.97}, {"member": "e⁻ + GeCl3(dmp) → GeCl3 + dmp⁻", "ωB97M-V": 3.38, "PBE0-D3(BJ)": 3.39, "r²SCAN-D4": 3.2, "B2GP-PLYP-D3(BJ)": 3.51}], "agreement": {"margin": 0.05, "all methods": {"on_each_member's_sign": {"agree": 5, "disagree": 0}, "on_each_pair's_order": {"agree": 9, "disagree": 0, "too_close_to_tell": 1}}, "PBE0-D3(BJ) against ωB97M-V": {"on_each_member's_sign": {"agree": 5, "disagree": 0}, "on_each_pair's_order": {"agree": 10, "disagree": 0}, "mean_difference": 0.012, "mean_absolute_difference_as_percent_of_the_mean_size": 2.0, "mean_absolute_difference_in_changes_between_members_as_percent_of_their_mean_size": 17.0}, "r²SCAN-D4 against ωB97M-V": {"on_each_member's_sign": {"agree": 5, "disagree": 0}, "on_each_pair's_order": {"agree": 10, "disagree": 0}, "mean_difference": -0.094, "mean_absolute_difference_as_percent_of_the_mean_size": 5.9, "mean_absolute_difference_in_changes_between_members_as_percent_of_their_mean_size": 33.5}, "B2GP-PLYP-D3(BJ) against ωB97M-V": {"on_each_member's_sign": {"agree": 5, "disagree": 0}, "on_each_pair's_order": {"agree": 9, "disagree": 0, "too_close_to_tell": 1}, "mean_difference": 0.186, "mean_absolute_difference_as_percent_of_the_mean_size": 5.5, "mean_absolute_difference_in_changes_between_members_as_percent_of_their_mean_size": 27.9}}}, {"quantity": "the threshold at 0 K of dissociative ionisation, in eV", "methods_and_checks": ["A threshold is the least energy that an electron has to bring for the parts at rest, with no barrier or resonance calculated, and a negative one means that the step gives out energy. Single points in PySCF, in a triple-zeta basis with diffuse functions (quadruple zeta for CCSD(T)), on ωB97X-D3(BJ) structures, with a shared spin–orbit shift and, unless the value is vertical, zero-point energy. A member may never have been made. Each ion has the lowest form that any start reached. Other isomers weren't searched for, and may lie lower. The check that follows covers only the members that are marked as within it. On 16 measured thresholds of dissociative ionisation (of halomethanes, three hydrides and three carbonyls), ωB97M-V is off by a mean of 0.25 eV (2.1%), which passes the limit of 3% that was set beforehand, as do its trends."], "members": [{"member": "e⁻ + TiCl3(dmp) → TiCl3⁺ + dmp + 2 e⁻", "ωB97M-V": 11.83, "PBE0-D3(BJ)": 11.65, "r²SCAN-D4": 11.44, "B2GP-PLYP-D3(BJ)": 11.76}, {"member": "e⁻ + ZrCl3(dmp) → ZrCl3⁺ + dmp + 2 e⁻", "ωB97M-V": 11.66, "PBE0-D3(BJ)": 11.46, "r²SCAN-D4": 11.28, "B2GP-PLYP-D3(BJ)": 11.73}, {"member": "e⁻ + HfCl3(dmp) → HfCl3⁺ + dmp + 2 e⁻", "ωB97M-V": 11.99, "PBE0-D3(BJ)": 11.77, "r²SCAN-D4": 11.65, "B2GP-PLYP-D3(BJ)": 12.04}, {"member": "e⁻ + SiCl3(dmp) → SiCl3⁺ + dmp + 2 e⁻", "ωB97M-V": 11.79, "PBE0-D3(BJ)": 11.73, "r²SCAN-D4": 11.54, "B2GP-PLYP-D3(BJ)": 11.74}, {"member": "e⁻ + GeCl3(dmp) → GeCl3⁺ + dmp + 2 e⁻", "ωB97M-V": 11.9, "PBE0-D3(BJ)": 11.8, "r²SCAN-D4": 11.67, "B2GP-PLYP-D3(BJ)": 11.92}], "agreement": {"margin": 0.05, "all methods": {"on_each_member's_sign": {"agree": 5, "disagree": 0}, "on_each_pair's_order": {"agree": 5, "disagree": 0, "too_close_to_tell": 5}}, "PBE0-D3(BJ) against ωB97M-V": {"on_each_member's_sign": {"agree": 5, "disagree": 0}, "on_each_pair's_order": {"agree": 7, "disagree": 0, "too_close_to_tell": 3}, "mean_difference": -0.152, "mean_absolute_difference_as_percent_of_the_mean_size": 1.3, "mean_absolute_difference_in_changes_between_members_as_percent_of_their_mean_size": 54.5}, "r²SCAN-D4 against ωB97M-V": {"on_each_member's_sign": {"agree": 5, "disagree": 0}, "on_each_pair's_order": {"agree": 8, "disagree": 0, "too_close_to_tell": 2}, "mean_difference": -0.318, "mean_absolute_difference_as_percent_of_the_mean_size": 2.7, "mean_absolute_difference_in_changes_between_members_as_percent_of_their_mean_size": 58.4}, "B2GP-PLYP-D3(BJ) against ωB97M-V": {"on_each_member's_sign": {"agree": 5, "disagree": 0}, "on_each_pair's_order": {"agree": 7, "disagree": 0, "too_close_to_tell": 3}, "mean_difference": 0.004, "mean_absolute_difference_as_percent_of_the_mean_size": 0.4, "mean_absolute_difference_in_changes_between_members_as_percent_of_their_mean_size": 49.4}}}, {"quantity": "the threshold at 0 K of dissociative attachment, with the electron on what remains, in eV", "methods_and_checks": ["A threshold is the least energy that an electron has to bring for the parts at rest, with no barrier or resonance calculated, and a negative one means that the step gives out energy. Single points in PySCF, in a triple-zeta basis with diffuse functions (quadruple zeta for CCSD(T)), on ωB97X-D3(BJ) structures, with a shared spin–orbit shift and, unless the value is vertical, zero-point energy. A member may never have been made. Each ion has the lowest form that any start reached. Other isomers weren't searched for, and may lie lower. Thresholds of attachment aren't checked against measurements."], "members": [{"member": "e⁻ + TiCl3(dmp) → TiCl3⁻ + dmp", "ωB97M-V": 0.47, "PBE0-D3(BJ)": 0.63, "r²SCAN-D4": 0.93, "B2GP-PLYP-D3(BJ)": 1.01}, {"member": "e⁻ + ZrCl3(dmp) → ZrCl3⁻ + dmp", "note": "The methods disagree on the spin of ZrCl3⁻: the triplet is lower in PBE0-D3(BJ), by up to 0.02 eV. The relaxed ZrCl3⁻ is taken as the singlet in every method. In the reference determinant of B2GP-PLYP-D3(BJ), ZrCl3⁻ is a mixture of spins (⟨S²⟩ is 0.62, against 0.00 for a pure singlet), which makes B2GP-PLYP-D3(BJ) less sure.", "ωB97M-V": 2.35, "PBE0-D3(BJ)": 2.35, "r²SCAN-D4": 2.23, "B2GP-PLYP-D3(BJ)": 2.6}, {"member": "e⁻ + HfCl3(dmp) → HfCl3⁻ + dmp", "ωB97M-V": 2.88, "PBE0-D3(BJ)": 2.82, "r²SCAN-D4": 2.77, "B2GP-PLYP-D3(BJ)": 2.96}, {"member": "e⁻ + SiCl3(dmp) → SiCl3⁻ + dmp", "ωB97M-V": 1.01, "PBE0-D3(BJ)": 0.98, "r²SCAN-D4": 0.88, "B2GP-PLYP-D3(BJ)": 1.06}, {"member": "e⁻ + GeCl3(dmp) → GeCl3⁻ + dmp", "ωB97M-V": -0.46, "PBE0-D3(BJ)": -0.47, "r²SCAN-D4": -0.64, "B2GP-PLYP-D3(BJ)": -0.35}], "agreement": {"margin": 0.05, "all methods": {"on_each_member's_sign": {"agree": 5, "disagree": 0}, "on_each_pair's_order": {"agree": 9, "disagree": 0, "too_close_to_tell": 1}}, "PBE0-D3(BJ) against ωB97M-V": {"on_each_member's_sign": {"agree": 5, "disagree": 0}, "on_each_pair's_order": {"agree": 10, "disagree": 0}, "mean_difference": 0.012, "mean_absolute_difference_as_percent_of_the_mean_size": 3.6, "mean_absolute_difference_in_changes_between_members_as_percent_of_their_mean_size": 5.5}, "r²SCAN-D4 against ωB97M-V": {"on_each_member's_sign": {"agree": 5, "disagree": 0}, "on_each_pair's_order": {"agree": 9, "disagree": 0, "too_close_to_tell": 1}, "mean_difference": -0.016, "mean_absolute_difference_as_percent_of_the_mean_size": 13.9, "mean_absolute_difference_in_changes_between_members_as_percent_of_their_mean_size": 15.2}, "B2GP-PLYP-D3(BJ) against ωB97M-V": {"on_each_member's_sign": {"agree": 5, "disagree": 0}, "on_each_pair's_order": {"agree": 9, "disagree": 0, "too_close_to_tell": 1}, "mean_difference": 0.206, "mean_absolute_difference_as_percent_of_the_mean_size": 14.4, "mean_absolute_difference_in_changes_between_members_as_percent_of_their_mean_size": 13.4}}}]}